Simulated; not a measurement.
{"formula": "Sc2TaRu3", "space_group": "Cmmm", "property": "surface energy and work function", "of": {"face": "(1 1 0)", "termination": "half a plane of Ru, with Sc at 0.72 Å, Ru at 1.46 Å and Ta at 2.14 Å beneath it as cut"}, "method": {"name": "r²SCAN on a slab", "program": "dft", "known_error": "In our r²SCAN tests, work functions were 0.2 eV too low on average and up to 0.7 (37 faces of 16 crystals), and five elements' mean surface energies within 21% of measurement; compounds' are untested."}, "notes": ["The surface stress is rough: in our test on one face of a metal, it went from 0.8 to 1.9 N/m with the mesh and the thickness.", "The cut leaves half of one plane on each side, and a face that ends in a whole plane can have very different values.", "The slab is bare and stoichiometric. A learned potential (PET-OMat) chose its cut and starting positions, from which r²SCAN relaxed it. A reconstruction may have been missed, and no other thickness was tried.", "The values leave out spin–orbit coupling."], "caution": "The crystal's structure or ground state is in some doubt; see the notes after the results.", "structure": {"cell": {"a": 4.519, "b": 13.48, "c": 3.165}, "sites": [["Sc", "4i", 0, 0.3323, 0], ["Ta", "2a", 0, 0, 0], ["Ru", "2c", 0.5, 0, 0.5], ["Ru", "4j", 0, 0.1588, 0.5]], "relaxed_in": "r²SCAN", "starting_structure": "a calculated one from the Alexandria database", "slab": {"atoms": 48, "thickness_A": 17.1, "surface_cell": {"a": 3.16, "b": 14.22, "gamma": 90.0}}}, "values": {"surface_energy_J_per_m2": 2.61, "work_function_eV": 3.67, "tensile_surface_stress_averaged_over_directions_N_per_m": 1.9, "outer_atoms_move_out_from_slab_middle_A": {"Ru": -0.32}}, "ground_state": {"method": "r²SCAN", "program": "dft", "energy_above_hull_meV_per_atom": 6, "magnetic_order": "none"}, "notes_on_the_results": {"notes": ["The cut breaks 26.7 Sc–Ru (2.76 Å), 8.9 Ru–Ru (3.11 Å), 8.9 Sc–Ta (3.20 Å), 8.9 Ta–Ru (2.76 Å) and 4.4 Sc–Sc (3.17 Å) bonds per nm², for the two new faces together.", "Another cut of this face gives 2.58 J/m², as the mean of its two sides.", "Another cut of this face gives 2.59 J/m², as the mean of its two sides.", "The remaining notes are on the crystal's structure and ground state.", "The crystal lies 6 meV per atom above another structure of this formula, one built by analogy with a form of Sc₂VRu₃, in space group Cmmm too but with its atoms arranged differently."]}, "run_times": {"this_property": ["The learned potential PET-OMat, first guess at the structure, which DFT may not use (6 atoms): 9 s on 4 vCPUs (Intel Xeon).", "The learned potential PET-OMat, screening and relaxations of candidate slabs, 3 runs (at most 112 atoms): from 41 s (1 face) to 79 s (13 faces) on 16 vCPUs, summing to 3.3 min.", "r²SCAN relaxation in a fixed cell, 6 runs (cell with vacuum): from 11 s (12 atoms, 96 k-points, 4 steps) to 2.4 min (48 atoms, 36 k-points, 6 steps) on 16 vCPUs, summing to 9.7 min.", "r²SCAN single point (12 atoms, 216 k-points, cell with vacuum): 48 s on 4 vCPUs (Intel Xeon).", "r²SCAN single point, 10 runs: from 10 s (6 atoms, 2,160 k-points) to 2.8 min (48 atoms, 72 k-points, cell with vacuum) on 16 vCPUs, summing to 10 min.", "Together these used 6.2 vCPU-hours.", "These runs were for 6 cuts of its faces together."]}}